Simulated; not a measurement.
{"formula": "C10H10N4NiS4", "space_group": "C2/c", "property": "Bader charges", "method": {"name": "r²SCAN+rVV10, with Bader's analysis of the density", "program": "our DFT code", "known_error": "In our tests on over 100 crystals, our DFT code's and VASP's mean charges of an element differed by 0.01 e in the median, and by about 0.3 e at most, in perchlorates, where our DFT code's match a calculation with all the electrons."}, "notes": ["Sites are numbered by element in the order of the structure's list, and are given only where an element's atoms differ by 0.05 e or more.", "A Bader charge is not an oxidation state: in a salt it's usually smaller, and in an alloy it also counts how the atoms share the space.", "Our own script averages the atoms' charges, and gives any maximum of the density on a bond between two like atoms of a non-metal or metalloid to those atoms."], "caution": "The crystal's structure or ground state is in some doubt; see the notes after the results.", "structure": {"cell": {"a": 15.17, "b": 13.495, "c": 7.185, "beta": 104.61}, "sites": [["Ni", "4e", 0, 0.1739, 0.25], ["C", "8f", 0.0468, 0.3935, 0.2809], ["C", "8f", 0.0491, 0.0478, 0.7587], ["C", "8f", 0.0505, 0.2263, 0.7939], ["C", "8f", 0.0981, 0.4817, 0.3063], ["C", "8f", 0.1917, 0.1341, 0.7934], ["N", "8f", 0.0935, 0.1326, 0.7656], ["N", "8f", 0.1418, 0.4467, 0.824], ["H", "8f", 0.0663, 0.2405, 0.949], ["H", "8f", 0.0819, 0.2848, 0.7281], ["H", "8f", 0.2123, 0.2096, 0.7731], ["H", "8f", 0.2108, 0.0856, 0.6884], ["H", "8f", 0.2261, 0.108, 0.9378], ["S", "8f", 0.1037, 0.0629, 0.2736], ["S", "8f", 0.1052, 0.2823, 0.3253]], "relaxed_in": "r²SCAN+rVV10", "starting_structure": "a measured one from the Crystallography Open Database"}, "values": {"mean_charges_e": {"Ni": 0.55, "C": 0.37, "N": -1.27, "H": 0.09, "S": -0.02}, "charges_of_unlike_sites_e": {"C1": -0.04, "C2": 0.36, "C3": 0.32, "C4": 0.93, "C5": 0.29, "S1": 0.06, "S2": -0.1}, "mean_basin_volumes_Å3": {"Ni": 12.9, "C": 9.4, "N": 17.4, "H": 6.2, "S": 26.8}}, "ground_state": {"method": "r²SCAN+rVV10", "program": "our DFT code", "energy_above_hull_meV_per_atom": 249, "magnetic_order": "none"}, "notes_on_the_results": {"notes": ["The basins leave out 3% of the cell, where the density is under 0.001 electrons per bohr³.", "The remaining notes are on the crystal's structure and ground state.", "Its volume ends 5% smaller than in the measured structure from which it began. The calculation leaves out thermal and zero-point expansion.", "In our tests on crystals of molecules, so narrow a gap in r²SCAN+rVV10 was typically 40 to 50% narrower than HSE06's."]}, "run_times": {"this_property": ["Our DFT code, r²SCAN+rVV10 single point with Bader charges (58 atoms, 60 k-points): 26 s on 16 vCPUs (AMD EPYC)."]}}